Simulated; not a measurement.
{"formula": "Ca3Pd2Ga7", "space_group": "R-3m", "property": "relaxed structure and formation energy", "method": {"name": "r²SCAN", "program": "dft", "known_error": "On alloys and other crystals with few anions or none in our tests, it missed measured formation enthalpies by 0.05 eV per atom and volumes by 1.5% on average. Its competing phases and elements may have used any of our builds. Put on one zero, their energies agreed within 0.13 meV per atom in nine of ten, but about one magnetic run in fifty ended in another state."}, "notes": ["A learned potential took the relaxation's first steps, and DFT finished it. No distortion of lower symmetry was looked for, except any that an order of spins or orbitals brings, so the crystal may be unstable against one.", "The hull is built from a list of measured and predicted phases of these elements, in the same method. Most of those were relaxed by a learned potential and then loosely by DFT, which in a few left the potential's cell as it was.", "In our tests the cohesive energies of 22 transition metals missed by 0.4 eV per atom on average, and a compound carries its elements' errors in proportion.", "The states at the Fermi level are averaged over about 0.1 eV.", "A label such as Ca1 counts that element's sites, in the structure's order.", "The formation energy is relative to fcc Ca, fcc Pd (ferromagnetic in r²SCAN, unlike the real metal; the moments lower that metal by about 10 meV per Pd atom) and α-Ga.", "Our list of phases has no other structure of this formula, so none was compared."], "structure": {"cell": {"a": 5.525, "c": 25.918}, "sites": [["Ca", "3a", 0, 0, 0], ["Ca", "6c", 0, 0, 0.144], ["Pd", "6c", 0, 0, 0.3377], ["Ga", "3b", 0, 0, 0.5], ["Ga", "18h", 0.1613, 0.8387, 0.2534]], "relaxed_in": "r²SCAN", "before_relaxation": {"source": "a calculated one from the Alexandria database", "space_group": "R-3m", "cell": {"a": 5.6, "c": 26.068}, "sites": [["Ca", "3a", 0, 0, 0], ["Ca", "6c", 0, 0, 0.1437], ["Pd", "6c", 0, 0, 0.3374], ["Ga", "3b", 0, 0, 0.5], ["Ga", "18h", 0.1616, 0.8384, 0.2532]]}}, "values": {"formation_energy_eV_per_atom": -0.583, "energy_above_hull_meV_per_atom": 78, "cohesive_energy_eV_per_atom": 3.44, "band_gap_eV": 0.0, "states_at_fermi_level_per_eV_per_atom": 0.46, "unenhanced_sommerfeld_coefficient_mJ_per_K2_per_mol_of_atoms": 1.08, "density_g_per_cm3": 5.97, "volume_Å3_per_atom": 19.03, "magnetic_order": "none", "dimensions_of_bonding": 3, "is_polar": false, "nearest_neighbours_Å": {"Pd–Ga": 2.56, "Ga–Ga": 2.67, "Ca–Pd": 3.19, "Ca–Ga": 3.22}, "neighbours": {"Ca1": "6 Pd at 3.19 Å, 12 Ga at 3.45 Å and 2 Ca at 3.73 Å", "Ca2": "12 Ga (6 at 3.22, 3 at 3.23 and 3 at 3.24 Å) and 4 Ca (3 at 3.40 and 1 at 3.73 Å)", "Pd": "6 Ga (3 at 2.56 and 3 at 2.68 Å), 3 Ca at 3.19 Å and 3 Pd at 3.20 Å", "Ga1": "6 Ga at 2.79 Å and 6 Ca at 3.24 Å [icosahedron]", "Ga2": "2 Pd at 2.56 and 2.68 Å, 5 Ga (2 at 2.67, 1 at 2.79 and 2 at 2.85 Å) and 5 Ca (2 at 3.22, 1 at 3.23 and 2 at 3.45 Å) [icosahedron]"}, "lowest_mixture_of_other_formulas": [{"formula": "Ca2Pd3Ga5", "space_group": "Ibam", "share_of_atoms": 0.417, "formation_energy_eV_per_atom": -0.718, "structure_is_from": "OQMD"}, {"formula": "CaGa2", "space_group": "P6_3/mmc", "share_of_atoms": 0.375, "formation_energy_eV_per_atom": -0.601, "structure_is_from": "the Materials Project"}, {"formula": "CaPdGa3", "space_group": "Cmcm", "share_of_atoms": 0.208, "formation_energy_eV_per_atom": -0.653, "structure_is_by_analogy": true}], "energy_above_that_mixture_meV_per_atom": 78}, "notes_on_the_results": {"notes": ["No moments survive from a start with parallel spins."]}, "run_times": {"relaxation_and_ground_state": ["The learned potential PET-MAD, first guess at the structure, which DFT may not use (12 atoms): 20 s on 4 vCPUs (Intel Xeon).", "r²SCAN single point, 4 runs (12 atoms): from 11 s (49 k-points, spin-polarised) to 24 s (500 k-points) on 4 vCPUs (AMD EPYC), summing to 65 s.", "r²SCAN relaxation, 2 runs (12 atoms, 4 steps): 9 s (196 k-points) and 14 s (500 k-points) on 16 vCPUs (AMD EPYC).", "r²SCAN single point with band energies (12 atoms, 196 k-points, bands at 98 k-points): 10 s on 16 vCPUs (AMD EPYC).", "Together these used 14 vCPU-minutes."]}}